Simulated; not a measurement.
{"formula": "Tl2OsI2Br4", "space_group": "C2/m", "property": "orbital make-up of the electronic states", "method": {"name": "r²SCAN+rVV10, with Löwdin's projections of the states", "program": "our DFT code", "known_error": "In our tests on 61 crystals, our DFT code and VASP agreed within 0.05 eV on a centre and 1 point on a share nine times in ten, but another choice of orbitals often changes a share by 10 to 60% of itself, and typically moves a centre by 0.1 eV, or by 0.3 for an early metal's d and 0.7 for a metal's p."}, "notes": ["Our DFT code projects the states on free atoms' orbitals, made orthogonal by Löwdin's method, and our own script averages over energy, so counts and shares are approximate.", "A shell's centre is the mean energy of the middle 80% of its filled states, over all its element's atoms, and its marks are the means around their 10% and 90% points. Its count includes its share of the bonds, so a formally empty shell has one too.", "The shares of the highest filled and the lowest empty state are means over any states that are degenerate with them. Those within 0.3 eV can differ, since a flatter band nearby can outweigh that state.", "The rest of the states lies in shells that aren't named, such as most elements' outer s, or in no orbital, as between the atoms. Most metals' empty p shells aren't projected on, so their neighbours' counts and shares take in part of that weight.", "These states are calculated without spin–orbit coupling, which would split Br 4p, I 5p, Os 5d and Tl 6p.", "The remaining notes are on the crystal's structure and ground state.", "The crystal's structure is within 0.1 Å of space group I4/m.", "Without a U, the gap in r²SCAN+rVV10 of a compound with moments on an open d shell can be several times too narrow.", "The magnetic orders were compared without spin–orbit coupling, which is strong on Os, and can change which is lowest.", "r²SCAN+rVV10 can choose the wrong magnetic order, or give one to a crystal that really has none."], "values": {"filled_shells": {"Tl 6s": {"electrons_per_atom": 2.0, "centre_eV": -4.46, "lower_mark_eV": -5.8, "upper_mark_eV": -1.3}, "Tl 6p": {"electrons_per_atom": 0.9, "centre_eV": null, "lower_mark_eV": null, "upper_mark_eV": -1.2}, "Os 5d": {"electrons_per_atom": 6.4, "centre_eV": -3.2, "lower_mark_eV": -5.1, "upper_mark_eV": -0.5}, "I 5p": {"electrons_per_atom": 5.1, "centre_eV": -2.43, "lower_mark_eV": -4.8, "upper_mark_eV": -1.0}, "Br 4p": {"electrons_per_atom": 5.3, "centre_eV": -2.9, "lower_mark_eV": -5.2, "upper_mark_eV": -1.3}}, "shares_within_0.3_eV_of_the_valence_band_top_percent": {"Os 5d": 54, "I 5p": 20, "Br 4p": 17, "Tl 6s": 4, "Tl 6p": 3, "the rest": 1}, "shares_within_0.3_eV_of_the_conduction_band_bottom_percent": {"Os 5d": 66, "Br 4p": 16, "I 5p": 11, "Tl 6p": 4, "Tl 6s": 2, "the rest": 2}, "shares_of_the_highest_filled_state_percent": {"Os 5d": 50, "I 5p": 22, "Br 4p": 17, "Tl 6s": 8, "Tl 6p": 1, "the rest": 1}, "shares_of_the_lowest_empty_state_percent": {"Os 5d": 68, "Br 4p": 17, "Tl 6p": 7, "I 5p": 4, "Tl 6s": 3, "the rest": 2}}, "structure": {"cell": {"a": 10.094, "b": 11.21, "c": 7.109, "beta": 135.09}, "sites": [["Tl", "4h", 0, 0.2469, 0.5], ["Os", "2a", 0, 0, 0], ["I", "4g", 0, 0.2402, 0], ["Br", "4i", 0.189, 0, 0.8954], ["Br", "4i", 0.2932, 0, 0.4831]], "relaxed_in": "r²SCAN+rVV10", "starting_structure": "a calculated one from the Alexandria database"}, "ground_state": {"method": "r²SCAN+rVV10", "program": "our DFT code", "energy_above_hull_meV_per_atom": 18, "magnetic_order": "antiferromagnetic"}, "notes_on_the_results": {"notes": ["Part of Tl 6p lies far down, among the s bands, which pull its lower mark down to −14.5 eV, and can pull its centre too, which comes out at −4.81 eV, so neither is given as a value.", "Energies are from the valence-band top, and states are counted down to −12 eV, or −17 for Tl 6s, Tl 6p, I 5p and Br 4p. A shell may have gaps between its marks, so its centre is a mean and needn't be a level. Weight in a distant band can pull a mark far out, and the centre too."]}, "run_times": {"this_property": ["Our DFT code, r²SCAN+rVV10 single point with density of states (18 atoms, 48 k-points, 384-point k-mesh for the density of states, spin-polarised): 2.7 min on 16 vCPUs (Intel Xeon)."]}}